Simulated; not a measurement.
{"formula": "Ag2RhF6", "space_group": "P4_2/mnm", "property": "vacancy", "of": {"defect": "F vacancy", "site": ["F", "4f", 0.2708, 0.2708, 0], "charge": 0}, "method": {"name": "r²SCAN supercell, relaxed in a fixed cell", "program": "dft", "known_error": "In 25 pure metals the vacancy's energy was 0.3 eV from the measured one on average and up to 1.1 eV off; no alloy or metallic compound was checked, and of magnetic compounds only two oxides, whose O vacancies were 0.3 and 0.9 eV too high."}, "notes": ["It is in a ferromagnetic supercell of 72 atoms that repeats every 10.1 Å.", "In the compound the chemical potential of F is at most its element's, and wherever it is lower, the vacancy costs less by as much.", "An element's sites are numbered in the order in which the structure lists them.", "The remaining notes are on the crystal's structure and ground state.", "Without a U, r²SCAN can turn an insulating oxide or halide with moments into a metal.", "r²SCAN can give a metal moments that are too large, or that the real one lacks, and can choose the wrong order."], "caution": "The crystal's structure or ground state is in some doubt; see the notes after the results.", "values": {"formation_energy_with_its_atom_put_in_its_element_eV": 3.04, "the_same_with_no_atom_moved_eV": 3.21, "element_as": "F₂ molecules", "change_of_net_moment_muB": -1.0}, "structure": {"cell": {"a": 5.062, "c": 10.425}, "sites": [["Ag", "4e", 0, 0, 0.3369], ["Rh", "2a", 0, 0, 0], ["F", "4f", 0.2708, 0.2708, 0], ["F", "8j", 0.3196, 0.3196, 0.3592]], "relaxed_in": "r²SCAN", "starting_structure": "a calculated one from the Open Quantum Materials Database"}, "ground_state": {"method": "r²SCAN", "program": "dft", "energy_above_hull_meV_per_atom": 0, "magnetic_order": "ferromagnetic"}, "notes_on_the_results": {"notes": ["Of the sites that DFT relaxed, the cheapest is F1.", "Relaxing moves the nearest atom, Rh, by 0.43 Å inwards. The distances that shorten by 0.4 Å or more, to under 3.6 Å, are 2 Ag–Rh from 3.96 to 3.18 Å, 4 Ag–F from 3.81 to 3.08 Å and 4 F–F from 3.72 to 3.10 Å.", "A learned potential (PET-OMat) finds the crystal itself ready to distort, which may be its own error, so DFT started from the undistorted crystal. Other minima weren't looked for, and one may be lower. Also relaxed: F2, 0.09 eV higher (its largest move is F's 0.44 Å).", "The remaining notes are on the crystal's structure and ground state.", "The ground state leaves out spin–orbit coupling, which is strong on Rh, and can change or remove the moments, and with them the order and any gap."]}, "run_times": {"this_property": ["The learned potential PET-OMat, relaxations of a supercell with a vacancy (71 atoms, 2 defect positions): 1.9 min on 16 vCPUs (AMD EPYC).", "r²SCAN relaxation in a fixed cell, 3 runs (3×3×3 k-mesh, spin-polarised): from 2.8 min (71 atoms, 9 steps) to 3.6 min (72 atoms, 8 steps) on 16 vCPUs (AMD EPYC), summing to 9.8 min.", "r²SCAN single point, 5 runs (spin-polarised): from 42 s (18 atoms, 512 k-points) to 7.6 min (71 atoms, 128 k-points) on 16 vCPUs, summing to 19 min.", "r²SCAN single point (18 atoms, 108 k-points, spin-polarised): 43 s on 4 vCPUs (AMD EPYC).", "Together these used 8.2 vCPU-hours.", "Its runs, timed or not, include those on the perfect crystal, but not any shared ones behind its element's energy."]}}